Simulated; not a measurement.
{"formula": "Rb3IO5", "space_group": "Cmcm", "property": "Seebeck coefficient against doping and temperature", "of": {"carriers": "electrons"}, "method": {"name": "Boltzmann equation at a constant relaxation time, on r²SCAN's bands with spin–orbit coupling", "program": "The DFT code and BoltzTraP2 26.3.1", "known_error": "In our only tests with gaps over 1 eV in r²SCAN, on three oxides and TiCoSb, whose gaps reach 2.2 eV, it fell short of all 14 measured coefficients, typically by a third. Our checks add no k-points between the lines that a note describes, so a value can occasionally be off by several times what they show, above all where many bands cross near an edge, as in a supercell."}, "notes": ["Each mass is that of one parabolic band with as many electrons and the same conductivity or Seebeck coefficient.", "The values without an axis are for grains of all orientations side by side.", "While one sign of carrier conducts, the coefficient depends on how the relaxation time changes with energy, and not on its length. The second set of values has scattering in proportion to the density of states, which in doped crystals missed measurements by more, nearly always falling short, and sometimes had the wrong sign.", "The highest power factor is sought among the dopings of 10¹⁷ to 10²¹ per cm³ that give the coefficient the carriers' own sign, and leave the Fermi level within 0.5 eV of the gap.", "Doping only moves the Fermi level in the static crystal's bands, which is crude at 10²¹ per cm³. Phonon drag and polarons are left out, and whether the crystal can be so doped or so heated isn't calculated.", "The remaining notes are on the crystal's structure and ground state.", "The gap in r²SCAN is typically 20 to 30% too narrow, by our tests."], "values": {"net_doping_per_cm3": [1e+18, 1e+19, 1e+20, 1e+21], "seebeck_coefficient_microvolt_per_K": {"300 K": [-428, -235, -82, -20], "600 K": [-520, -323, -145, -38], "900 K": [-574, -377, -190, -55]}, "seebeck_coefficient_with_scattering_by_density_of_states_microvolt_per_K": {"300 K": [-380, -190, -49, 4], "600 K": [-466, -271, -97, 8], "900 K": [-516, -319, -134, 6]}, "seebeck_coefficient_by_axis_microvolt_per_K": {"a": {"300 K": [-428, -235, -82, -18], "600 K": [-519, -323, -144, -34], "900 K": [-573, -376, -189, -50]}, "b": {"300 K": [-428, -235, -82, -20], "600 K": [-520, -323, -144, -38], "900 K": [-574, -377, -190, -52]}, "c": {"300 K": [-428, -236, -82, -23], "600 K": [-520, -324, -145, -44], "900 K": [-576, -379, -192, -63]}}, "conductivity_over_relaxation_time_1e18_per_ohm_m_s": {"300 K": [0.045, 0.45, 4.1, 26], "600 K": [0.042, 0.41, 3.9, 25], "900 K": [0.038, 0.38, 3.6, 23]}, "conductivity_over_relaxation_time_by_axis_1e18_per_ohm_m_s": {"a": {"300 K": [0.048, 0.47, 4.4, 27], "600 K": [0.044, 0.44, 4.1, 26], "900 K": [0.041, 0.4, 3.8, 24]}, "b": {"300 K": [0.043, 0.43, 4.0, 25], "600 K": [0.04, 0.4, 3.7, 24], "900 K": [0.037, 0.36, 3.4, 22]}, "c": {"300 K": [0.044, 0.44, 4.0, 26], "600 K": [0.041, 0.41, 3.8, 26], "900 K": [0.038, 0.37, 3.5, 24]}}, "fermi_level_above_the_conduction_band_bottom_eV": {"300 K": [-0.06, 0.0, 0.12, 0.46], "600 K": [-0.18, -0.06, 0.1, 0.45], "900 K": [-0.33, -0.15, 0.06, 0.42]}, "conductivity_mass_in_electron_masses": {"300 K": [0.63, 0.63, 0.68, 1.1], "600 K": [0.67, 0.68, 0.72, 1.1], "900 K": [0.74, 0.74, 0.78, 1.2]}, "seebeck_mass_in_electron_masses": {"300 K": [0.6, 0.6, 0.62, 0.68], "600 K": [0.61, 0.61, 0.62, 0.64], "900 K": [0.62, 0.63, 0.63, 0.62]}, "highest_power_factor_over_relaxation_time_1e10_W_per_m_K2_s": {"300 K": 3.1, "600 K": 8.2, "900 K": 14}, "doping_at_that_power_factor_per_cm3": {"300 K": 4e+19, "600 K": 1e+20, "900 K": 2e+20}, "seebeck_coefficient_at_that_power_factor_microvolt_per_K": {"300 K": -136, "600 K": -142, "900 K": -152}, "gap_of_these_bands_eV": 2.71}, "structure": {"cell": {"a": 9.315, "b": 8.506, "c": 8.828}, "sites": [["Rb", "4c", 0, 0.197, 0.25], ["Rb", "8e", 0.2679, 0, 0], ["I", "4c", 0, 0.7369, 0.25], ["O", "4c", 0, 0.5216, 0.25], ["O", "8f", 0, 0.1639, 0.566], ["O", "8g", 0.1999, 0.741, 0.25]], "relaxed_in": "r²SCAN", "starting_structure": "a calculated one from the Materials Cloud three-dimensional crystals database, as copied in the data set Massive Atomic Diversity"}, "ground_state": {"method": "r²SCAN", "program": "dft", "energy_above_hull_meV_per_atom": 0, "magnetic_order": "none"}, "notes_on_the_results": {"notes": ["The bands have a gap of 2.71 eV, against a gap of 2.70 eV without spin–orbit coupling.", "Within 0.3 eV of their bottom, the conduction bands have minima at Γ (one valley).", "The sums count the calculated bands' states within 1.2 eV of the band edges, with BoltzTraP2's limit on the Fermi function's argument (fd._FD_XMAX) set to 60. For the second set, our script finds the mean squared velocity at each energy in bins of 0.005 meV, on up to eight randomly shifted k-meshes.", "BoltzTraP2 interpolated the bands from 227 k-points that symmetry leaves distinct, and misses further points near the edges by about 1 meV. The crystal's lattice planes lie up to 8.8 Å apart, so each k-point near a band edge was put on a line of 12 across the zone, at right angles to those planes. As a check, the sums were repeated with lines of half as many, and with a Fourier series that is smoother from one line to the next, each time with other random shifts. That changes the given tables of Seebeck coefficients and conductivities by 3% or less, with a coefficient's size taken as at least 86 μV/K and at most 500."]}, "run_times": {"this_property": ["r²SCAN+SOC single point with band energies, 3 runs (18 atoms, 32 k-points): from 17 s (bands at 53 k-points) to 19 s (bands at 26 k-points) on 16 vCPUs (AMD EPYC), summing to 54 s.", "r²SCAN+SOC single point with band energies (18 atoms, 32 k-points, bands at 161 k-points): 2.1 min on 16 vCPUs (Intel Xeon).", "BoltzTraP2, band interpolation and Boltzmann transport, 3 runs (18 atoms, 12 bands): from 9 s (227 irreducible k-points) to 11 s (145 irreducible k-points) on 4 vCPUs (AMD EPYC), summing to 31 s.", "BoltzTraP2, band interpolation and search for valleys (18 atoms, 12 bands, 72 irreducible k-points): 2 s on 4 vCPUs (Intel Xeon).", "Together these used 50 vCPU-minutes."]}}